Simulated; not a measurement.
{"formula": "CsAuSe", "space_group": "Cmcm", "property": "effective masses", "method": {"name": "r²SCAN+rVV10 without spin–orbit coupling or phonons, as the bare bands' conductivity masses, averaged over each edge's carriers at 300 K", "program": "The DFT code and BoltzTraP2 26.3.1", "known_error": "In our tests against HSE06 with spin–orbit coupling, r²SCAN's mean masses were 8% off for the electrons of 12 semiconductors and 13% off for the holes of nine, which were mostly too light."}, "notes": ["A carrier's mass is the harmonic mean over directions.", "The distance to the next band is the least at one k-point, among the states within 0.1 eV of the edge.", "Spin–orbit coupling on its heavy atoms can change the masses markedly.", "Coordinates of k are in the reciprocal axes of the conventional cell.", "The remaining notes are on the crystal's structure and ground state.", "The gap in r²SCAN+rVV10 is typically 20 to 30% too narrow, by our tests."], "caution": "The crystal's structure or ground state is in some doubt; see the notes after the results.", "structure": {"cell": {"a": 7.096, "b": 8.64, "c": 6.822}, "sites": [["Cs", "4c", 0, 0.3722, 0.25], ["Au", "4a", 0, 0, 0], ["Se", "4c", 0, 0.7991, 0.25]], "relaxed_in": "r²SCAN+rVV10", "starting_structure": "a calculated one from the Open Quantum Materials Database"}, "values": {"electron_mass_mₑ": 0.39, "electron_masses_by_direction_mₑ": {"along c": 0.29, "along b": 0.3, "along a": 1.1}, "electron_density_of_states_mass_mₑ": 0.7, "effective_density_of_conduction_states_at_300_K_per_cm3": 1.5e+19, "conduction_bottom_at": "near k = (0, 0.17, 0)", "distance_to_the_next_conduction_band_eV": 0.17, "hole_mass_mₑ": 0.95, "hole_masses_by_direction_mₑ": {"along c": 0.57, "along a": 0.88, "along b": 3.4}, "hole_density_of_states_mass_mₑ": 1.1, "effective_density_of_valence_states_at_300_K_per_cm3": 2.9e+19, "valence_top_at": "zone-boundary point k = (0, 1, 0)", "distance_to_the_next_valence_band_eV": 1.2}, "ground_state": {"method": "r²SCAN+rVV10", "program": "dft", "energy_above_hull_meV_per_atom": 0, "magnetic_order": "none"}, "notes_on_the_results": {"notes": ["The remaining notes are on the crystal's structure and ground state.", "The crystal's relaxation began in space group P2_1/m with 6 atoms in the primitive cell, and ended within 0.03 Å of the higher symmetry of space group Cmcm.", "Learned potentials relaxed some other structures of this formula and put them higher, and DFT didn't calculate them, so one may still be lower."]}, "run_times": {"this_property": ["r²SCAN+rVV10 single point with band energies, 3 runs (6 atoms, 48 k-points): from 10 s (bands at 1 k-point) to 22 s (bands at 75 k-points) on 4 vCPUs (Intel Xeon), summing to 46 s.", "r²SCAN+rVV10 single point with band energies, 4 runs (6 atoms, 48 k-points): from 6 s (bands at 260 k-points) to 19 s (bands at 320 k-points) on 16 vCPUs, summing to 46 s.", "BoltzTraP2, band interpolation and Boltzmann transport (6 atoms, 4 bands, 591 irreducible k-points): 32 s on 4 vCPUs (AMD EPYC).", "Together these used 17 vCPU-minutes."]}}